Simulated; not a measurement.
{"formula": "TaIr3", "space_group": "Pm-3m", "property": "orbital make-up of the electronic states", "method": {"name": "r²SCAN, with Löwdin's projections of the states", "program": "our DFT code", "known_error": "In our tests on 61 crystals, our DFT code and VASP agreed within 0.05 eV on a centre and 1 point on a share nine times in ten, but another choice of orbitals often changes a share by 10 to 60% of itself, and typically moves a centre by 0.1 eV, or by 0.3 for an early metal's d and 0.7 for a metal's p."}, "notes": ["Our DFT code projects the states on free atoms' orbitals, made orthogonal by Löwdin's method, and our own script averages over energy, so counts and shares are approximate.", "A shell's centre is the mean energy of the middle 80% of its filled states, over all its element's atoms, and its marks are the means around their 10% and 90% points. Its count includes its share of the bonds, so a formally empty shell has one too.", "Energies are from the Fermi level, and states are counted down to −12 eV, or −17 for Ta 5d. A shell may have gaps between its marks, so its centre is a mean and needn't be a level. Weight in a distant band can pull a mark far out, and the centre too.", "Densities of states are of both spins, and are converged to about 5%, except beside narrow peaks and in dips. Those at the Fermi level are averaged over about 0.1 eV, so beside a steep edge they take in its tail.", "The rest of the states lies in shells that aren't named, such as most elements' outer s, or in no orbital, as between the atoms. Most metals' empty p shells aren't projected on, so their neighbours' counts and shares take in part of that weight.", "These states are calculated without spin–orbit coupling, which would split Ir 5d and Ta 5d."], "structure": {"cell": {"a": 3.898}, "sites": [["Ta", "1a", 0, 0, 0], ["Ir", "3c", 0, 0.5, 0.5]], "relaxed_in": "r²SCAN", "starting_structure": "a measured one from the Crystallography Open Database"}, "values": {"filled_shells": {"Ta 5d": {"electrons_per_atom": 3.8, "centre_eV": -3.94, "lower_mark_eV": -6.8, "upper_mark_eV": -1.3}, "Ir 5d": {"electrons_per_atom": 7.9, "centre_eV": -3.68, "lower_mark_eV": -6.4, "upper_mark_eV": -1.2}}, "states_at_the_fermi_level_per_eV_per_atom": 0.28, "mean_states_per_eV_per_atom_in_ranges_from_the_fermi_level": {"−1.5 to 0 eV": 0.72, "−0.3 to 0 eV": 0.33, "0 to 0.3 eV": 0.28, "0 to 1.5 eV": 0.42}, "shares_at_the_fermi_level_percent": {"Ir 5d": 81, "Ta 5d": 10, "the rest": 9}, "states_at_the_fermi_level_per_eV_per_atom_of_its_element": {"Ta 5d": 0.11, "Ir 5d": 0.3}}, "ground_state": {"method": "r²SCAN", "program": "our DFT code", "energy_above_hull_meV_per_atom": 0, "magnetic_order": "none"}, "notes_on_the_results": {"notes": ["Within 1.5 eV of the Fermi level the density of states, per eV and atom and averaged over about 0.1 eV, is highest (1.31) at the lower end of that range. Within 1.5 eV of the Fermi level it is lowest (0.28) at the Fermi level."]}, "run_times": {"this_property": ["Our DFT code, r²SCAN single point with density of states (4 atoms, 9×9×9 k-mesh, 17×17×17 k-mesh for the density of states): 10 s on 4 vCPUs (Intel Xeon)."]}}